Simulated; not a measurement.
{"series": "Capture at the levels of Sb_Ga in zinc-blende GaP", "what_changes": "the charge", "about": "These values are gathered from the members' own records, and the series may have further members that aren't given here. A pair of members is compared in the methods that have both. The methods disagree on it if two put it in opposite orders, each by more than any stated margin, and it's otherwise too close to tell if one is within that margin. Signs are counted likewise. A percentage is null where the mean size is within the margin. Agreement between methods doesn't show that they're right.", "quantities": [{"quantity": "the level above the valence band, in eV", "methods_and_checks": ["DFT, in supercells of 120 to 224 sites, with the screened hybrid HSE06, r²SCAN with 1/ε∞ of exact exchange (DD-r²SCAN), the middle-range hybrid HISS and plain r²SCAN. Each has its own band edges and its own curves, along the line between the two charges' minima. A small v is a vacancy. HSE06's levels passed their lab check, missing 55 measured ones, mostly in Si, Ge and GaN, by 0.13 eV on average (10% of the gap), while HISS's and r²SCAN's failed it. HSE06's differences within a host missed by 0.14 eV, nearly their own mean size, its only three in oxides were about 0.4 eV too shallow, and no gate oxide or silicon nitride was checked."], "members": [{"member": "(+2/+1)", "HSE06": 1.08, "DD-r²SCAN": 1.04, "HISS": 1.35, "r²SCAN": 0.72}, {"member": "(+1/0)", "note": "Its own record has further notes.", "HSE06": 1.39, "DD-r²SCAN": 1.43, "HISS": 1.68, "r²SCAN": 1.11}, {"member": "(0/-1)", "note": "Its own record has further notes. It's outside the gap in r²SCAN.", "HSE06": 2.15, "DD-r²SCAN": 2.15, "HISS": 2.4, "r²SCAN": 1.85}], "agreement": {"margin": 0.03, "all methods": {"on_each_member's_sign": {"agree": 3, "disagree": 0}, "on_each_pair's_order": {"agree": 3, "disagree": 0}}, "DD-r²SCAN against HSE06": {"on_each_member's_sign": {"agree": 3, "disagree": 0}, "on_each_pair's_order": {"agree": 3, "disagree": 0}, "mean_difference": 0.0, "mean_absolute_difference_as_percent_of_the_mean_size": 1.7, "mean_absolute_difference_in_changes_between_members_as_percent_of_their_mean_size": 7.5}, "HISS against HSE06": {"on_each_member's_sign": {"agree": 3, "disagree": 0}, "on_each_pair's_order": {"agree": 3, "disagree": 0}, "mean_difference": 0.27, "mean_absolute_difference_as_percent_of_the_mean_size": 17.5, "mean_absolute_difference_in_changes_between_members_as_percent_of_their_mean_size": 3.7}, "r²SCAN against HSE06": {"on_each_member's_sign": {"agree": 3, "disagree": 0}, "on_each_pair's_order": {"agree": 3, "disagree": 0}, "mean_difference": -0.313, "mean_absolute_difference_as_percent_of_the_mean_size": 20.3, "mean_absolute_difference_in_changes_between_members_as_percent_of_their_mean_size": 7.5}}}, {"quantity": "the mean of the two charges' relaxation energies, in eV", "methods_and_checks": ["DFT, in supercells of 120 to 224 sites, with the screened hybrid HSE06, r²SCAN with 1/ε∞ of exact exchange (DD-r²SCAN), the middle-range hybrid HISS and plain r²SCAN. Each has its own band edges and its own curves, along the line between the two charges' minima. A small v is a vacancy. These missed their lab check: 20 in HSE06, mostly in GaN, were too large by 0.17 eV on average (53% of their mean), as an offset and not a factor, though changes within a host were good to 28%."], "members": [{"member": "(+2/+1)", "HSE06": 0.27, "DD-r²SCAN": 0.28, "HISS": 0.31, "r²SCAN": 0.25}, {"member": "(+1/0)", "note": "Its own record has further notes.", "HSE06": 0.28, "DD-r²SCAN": 0.25, "HISS": 0.28, "r²SCAN": 0.23}, {"member": "(0/-1)", "note": "Its own record has further notes. HSE06's, DD-r²SCAN's, HISS's and r²SCAN's rest on an extended curve.", "HSE06": 0.28, "DD-r²SCAN": 0.32, "HISS": 0.36, "r²SCAN": 0.26}], "agreement": {"margin": 0.03, "all methods": {"on_each_member's_sign": {"agree": 3, "disagree": 0}, "on_each_pair's_order": {"agree": 0, "disagree": 0, "too_close_to_tell": 3}}, "DD-r²SCAN against HSE06": {"on_each_member's_sign": {"agree": 3, "disagree": 0}, "on_each_pair's_order": {"agree": 0, "disagree": 0, "too_close_to_tell": 3}, "mean_difference": 0.00667, "mean_absolute_difference_as_percent_of_the_mean_size": 9.6, "mean_absolute_difference_in_changes_between_members_as_percent_of_their_mean_size": null}, "HISS against HSE06": {"on_each_member's_sign": {"agree": 3, "disagree": 0}, "on_each_pair's_order": {"agree": 0, "disagree": 0, "too_close_to_tell": 3}, "mean_difference": 0.04, "mean_absolute_difference_as_percent_of_the_mean_size": 14.5, "mean_absolute_difference_in_changes_between_members_as_percent_of_their_mean_size": null}, "r²SCAN against HSE06": {"on_each_member's_sign": {"agree": 3, "disagree": 0}, "on_each_pair's_order": {"agree": 0, "disagree": 0, "too_close_to_tell": 3}, "mean_difference": -0.03, "mean_absolute_difference_as_percent_of_the_mean_size": 10.8, "mean_absolute_difference_in_changes_between_members_as_percent_of_their_mean_size": null}}}, {"quantity": "the classical barrier to capturing an electron, in eV, where the level is in the gap and the curves give one under 2.5", "methods_and_checks": ["DFT, in supercells of 120 to 224 sites, with the screened hybrid HSE06, r²SCAN with 1/ε∞ of exact exchange (DD-r²SCAN), the middle-range hybrid HISS and plain r²SCAN. Each has its own band edges and its own curves, along the line between the two charges' minima. A small v is a vacancy. These missed their lab check: half of 16 in HSE06 were 0.12 to 2.3 eV where the measured activation energy is under 0.09, so a high one doesn't show that the real capture is slow."], "members": [{"member": "(+2/+1)", "note": "HSE06's, DD-r²SCAN's, HISS's and r²SCAN's rest on an extended curve."}, {"member": "(+1/0)", "note": "Its own record has further notes. HSE06's is not found, as the level stops moving."}, {"member": "(0/-1)", "note": "Its own record has further notes. DD-r²SCAN's rests on an extended curve.", "HSE06": 0.04, "DD-r²SCAN": 0.02, "HISS": 0.05}]}, {"quantity": "the classical barrier to capturing a hole, in eV, where the level is in the gap and the curves give one under 2.5", "methods_and_checks": ["DFT, in supercells of 120 to 224 sites, with the screened hybrid HSE06, r²SCAN with 1/ε∞ of exact exchange (DD-r²SCAN), the middle-range hybrid HISS and plain r²SCAN. Each has its own band edges and its own curves, along the line between the two charges' minima. A small v is a vacancy. These missed their lab check: half of 16 in HSE06 were 0.12 to 2.3 eV where the measured activation energy is under 0.09, so a high one doesn't show that the real capture is slow."], "members": [{"member": "(+2/+1)"}, {"member": "(+1/0)", "note": "Its own record has further notes."}, {"member": "(0/-1)", "note": "Its own record has further notes. HSE06's is not found, as the level stops moving."}]}]}